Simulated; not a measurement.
{"subject": "A step of wet etching: the Si–N bond of Si(NH₂)F₂–NHSiH₃, attacked in water by HF₂⁻, with 3 further water molecules", "context": "The cluster is a free molecule that stands for one site of silicon nitride, with no lattice to hold it. The etchant is met in buffered and dilute HF. Clusters and etchants are crossed systematically, so this needn't be a workable etch, and one step's rate isn't a film's etch rate.", "cluster_smiles": "N[Si:1](F)(F)[NH:2][SiH3]", "etchant_smiles": "[F-:3].F", "numbered_atoms": "1 is the centre, 2 leaves it, and 3 or an atom like it attacks. Protons on N, O, S and halogens are free to move, so the names are of the starting forms.", "total_charge": -1, "method": {"search": "A learned potential (OrbMol-v2), with a correction for the solvent that we fitted to DFT, searched at random for the complexes, intermediates and saddles, with protons passing directly or by way of the other molecules. It kept only paths on which the named etchant breaks the named bond, though a water may bind the centre too, and which leave the cluster's other bonds whole. So an attack by another of the molecules, on another bond or on a capping group may be faster. Most of that search ran on a quicker network that we taught to copy the potential, which then refined the lowest. All structures are closed shells, so no path by way of radicals, or of the solid's own electrons and holes, was searched.", "structures_and_vibrations": "B3LYP-D4 in PySCF, in a C-PCM continuum of water with SMD's radii (but at least 2 Å for metals), then converged the lowest candidates, followed each saddle downhill to both its ends by relaxations in short steps, and gave the vibrations, by differences of its forces. Its basis is def2-SVP on H to F, and def2-TZVP on heavier atoms without the main groups' f functions, with diffuse functions on N, chalcogens and halogens. Every structure, vibration and energy here is from DFT or beyond. ", "energies": "Final energies are single points by PySCF, in the def2-TZVPD basis with density fitting, in SMD's continuum of water at 25 °C, with SMD18's radii for Br and I and at least 2 Å for each metal. Elements past Kr have def2's scalar-relativistic core potentials, and there is no other relativity, no spin–orbit coupling and no counterpoise correction. The second continuum is C-PCM, with 1.2 times the van der Waals radii (1.32 Å for H, and at least 2.4 Å for metals) and no surface tensions. The values in a vacuum are on the same structures. There most ions with two or more negative charges don't bind their last electrons, which only the basis holds in. CCSD(T) is a composite estimate of its basis limit in a vacuum, with ωB97M-V's solvation energy added: Hartree–Fock in quadruple zeta, MP2's correlation extrapolated from triple and quadruple zeta (both by PySCF), and Psi4's DLPNO-CCSD(T) less its local MP2 in triple zeta, with its normal cut-offs, but for a tight one on pairs and looser ones on triples. The bases are jun-cc-pV(n+d)Z for H, B to F and Al to Cl, cc-pwCVnZ for the d block, and aug-cc-pwCVnZ less its highest diffuse shell for the heavier p block, with core potentials from Cu on. The d block's outer cores and the heavier p block's d shells are correlated, and other cores are frozen. On 14 small reactions of ours, the local approximation was 0.014 eV (0.6% of their mean size) from canonical CCSD(T) on average, and at most 0.04 eV (3%), and bound every complex a little too weakly.", "charges_and_bond_orders": "Charges, Wiberg's bond orders (both in intrinsic atomic orbitals) and frontier levels are ωB97M-V's in SMD. Atoms are numbered by their lines in that point's own structure, and angles are in degrees.", "free_energies": "A free energy adds to each method's energy the zero-point and thermal terms of a rigid rotor and harmonic oscillator, with Grimme's free-rotor entropy for soft modes, at 1 mol/L. Each state is the lowest arrangement that was found for it, with no symmetry number or entropy of conformers, so values are for one bond. Changes of conformer and of hydrogen bonds, the moves of protons away from an intermediate's centre or within the reactants' and products' complexes, and a metal's uptake of water are all taken to be fast.", "barriers_and_rates": "The barrier is the largest rise in free energy along the path, from the separate reactants, their complex, or any intermediate that is reached before that rise's top. B3LYP-D4, with estimated thermal terms, judges which minima off the path are so reached. But where such a minimum seemed deep enough to raise the barrier, and its way in lay within about 30 kJ/mol of that top, ωB97M-V at 25 °C settles it for all methods. Every method's barrier is along the path that is lowest by ωB97M-V, which needn't be its own lowest. Rates are Eyring's, with no tunnelling or recrossing. The continuum is that of pure water at 25 °C at every temperature, which is a rough stand-in for a hot or concentrated bath, and its own entropy is counted in the energy. Bringing molecules together costs a gas's entropy here, so a barrier from the separate reactants probably grows too fast with temperature, by roughly 15 kJ/mol in 100 K, and these rates give no reliable activation energy."}, "known_errors": "These calculations missed their check against measurements, in every method. On 31 measured rates of molecules in water, ωB97M-V's barriers are 13 kJ/mol (17%) off on average, which is over a hundredfold in rate. It orders 49 of 53 clearly different pairs of molecules' rates rightly, but its differences are about as far off as the measured ones are large. Against 19 etch rates of Si, Ge and their compounds, each taken as one site's barrier, it's 27 kJ/mol (30%) off, and orders only 16 of 21 clear pairs rightly, so it doesn't predict selectivities. Its 22 activation energies are 30 kJ/mol (51%) too low on average. No molecule tested an oxidation, fluoride's attack on Si, or any bond of Si or Ge but Si–O, and nothing tested HfO₂, ZrO₂, a low-k film or any III–V compound but AlN. For Si–N bonds, ωB97M-V's barriers are 38 kJ/mol (40%) too low on average against six etch rates of silicon nitride, and they wrongly make it faster than silica in dilute HF. In our own tests, three new searches in place of the one, with an earlier and less thorough way of following them up, moved 102 barriers by 4 kJ/mol (6%) on average, 13 of them by over 10, and by at most 26. Converging and vibrating the structures again in a triple-zeta basis on every atom moved 21 smaller cases' barriers by 1.2 kJ/mol (1.4%) on average, and by at most 4. The forces leave out the grid's response. Adding it, on a finer grid, moved 34 structures' free energies by 0.3 kJ/mol on average (0.4% of a typical barrier), and by at most 3.", "separate_reactants": {"about": "The zero of every level is the cluster alone at 1 mol/L, and the etchant together with its waters at 1 mol/L, each in the continuum. The etchant's waters are arranged as in a further search, for forms with fewer hydrogen bonds, whose softer vibrations lower the free energy. ", "cluster": {"centre": "Si2", "centre's_charge": 1.97, "centre's_neighbours": [{"atoms": "Si2–N5", "group": "NH(Si), which leaves", "length_ang": 1.686, "bond_order": 0.83, "charge": -1.21, "hydrogen_bonds_accepted": 0}, {"atoms": "Si2–N1", "group": "NH₂", "length_ang": 1.676, "bond_order": 0.87, "charge": -1.06, "hydrogen_bonds_accepted": 0, "angle_from_the_leaving_atom": 112}, {"atoms": "Si2–F3", "group": "F", "length_ang": 1.616, "bond_order": 0.62, "charge": -0.59, "hydrogen_bonds_accepted": 0, "angle_from_the_leaving_atom": 107}, {"atoms": "Si2–F4", "group": "F", "length_ang": 1.615, "bond_order": 0.62, "charge": -0.59, "hydrogen_bonds_accepted": 0, "angle_from_the_leaving_atom": 114}], "highest_filled_eV": -10.246, "lowest_empty_eV": 0.798}, "etchant_with_its_waters": {"molecules": "HF₂⁻ + 3 H₂O", "highest_filled_eV": -11.33, "imaginary_modes_counted_as_real_per_cm": ["52i"]}}, "mechanism": "associative: the centre takes a new group, and the bond breaks afterwards", "lowest_path_found": [{"point": "the reactants' complex", "molecules": "Si₂H₆N₂F₂ + HF₂⁻ + 3 H₂O", "free_energy_at_25_C_kJ_per_mol": {"ωB97M-V": 35.7, "PBE0-D3(BJ)": 31.5, "r²SCAN-D4": 27.2, "LC-ωPBE-D3(BJ)": 39.7, "CCSD(T)": 40.7, "ωB97M-V in C-PCM": 35.5}, "energy_without_thermal_terms_by_ωB97M-V_kJ_per_mol": -35.6, "centre": "Si2", "centre's_charge": 1.96, "centre's_neighbours": [{"atoms": "Si2–N5", "group": "NH(Si), which leaves", "length_ang": 1.679, "bond_order": 0.85, "charge": -1.22, "hydrogen_bonds_accepted": 0}, {"atoms": "Si2–N1", "group": "NH₂", "length_ang": 1.693, "bond_order": 0.83, "charge": -1.04, "hydrogen_bonds_accepted": 1, "angle_from_the_leaving_atom": 113}, {"atoms": "Si2–F3", "group": "F", "length_ang": 1.616, "bond_order": 0.62, "charge": -0.58, "hydrogen_bonds_accepted": 0, "angle_from_the_leaving_atom": 107}, {"atoms": "Si2–F4", "group": "F", "length_ang": 1.613, "bond_order": 0.62, "charge": -0.58, "hydrogen_bonds_accepted": 0, "angle_from_the_leaving_atom": 115}]}, {"point": "saddle 1", "what": "Between the two ends of its descents, Si2–F7 forms and H18 moves from F7 to F8.", "unstable_mode_per_cm": "123i", "that_mode_mostly_changes": ["Si2–F7"], "free_energy_at_25_C_kJ_per_mol": {"ωB97M-V": 40.3, "PBE0-D3(BJ)": 43.7, "r²SCAN-D4": 33.4, "LC-ωPBE-D3(BJ)": 48.3, "CCSD(T)": 48.8, "ωB97M-V in C-PCM": 42.2}, "energy_without_thermal_terms_by_ωB97M-V_kJ_per_mol": -32.9, "centre": "Si2", "centre's_charge": 1.94, "centre's_neighbours": [{"atoms": "Si2–N5", "group": "NH(Si), which leaves", "length_ang": 1.694, "bond_order": 0.81, "charge": -1.2, "hydrogen_bonds_accepted": 0}, {"atoms": "Si2–N1", "group": "NH₂", "length_ang": 1.71, "bond_order": 0.79, "charge": -1.02, "hydrogen_bonds_accepted": 1, "angle_from_the_leaving_atom": 122}, {"atoms": "Si2–F3", "group": "F", "length_ang": 1.638, "bond_order": 0.57, "charge": -0.6, "hydrogen_bonds_accepted": 0, "angle_from_the_leaving_atom": 101}, {"atoms": "Si2–F4", "group": "F", "length_ang": 1.616, "bond_order": 0.62, "charge": -0.58, "hydrogen_bonds_accepted": 0, "angle_from_the_leaving_atom": 114}, {"atoms": "Si2–F7", "group": "F", "length_ang": 2.401, "bond_order": 0.14, "charge": -0.61, "hydrogen_bonds_accepted": 1, "angle_from_the_leaving_atom": 81}], "other_changing_bonds": [{"atoms": "F7–H18", "length_ang": 1.149, "bond_order": 0.4}, {"atoms": "F8–H18", "length_ang": 1.134, "bond_order": 0.42}]}, {"point": "intermediate 1", "what": "an adduct", "molecules": "Si₂H₆N₂F₃⁻ + HF + 3 H₂O", "free_energy_at_25_C_kJ_per_mol": {"ωB97M-V": 4.4, "PBE0-D3(BJ)": 3.8, "r²SCAN-D4": -4.4, "LC-ωPBE-D3(BJ)": 6.8, "CCSD(T)": 9.4, "ωB97M-V in C-PCM": 6.1}, "energy_without_thermal_terms_by_ωB97M-V_kJ_per_mol": -76.0, "centre": "Si2", "centre's_charge": 1.93, "centre's_neighbours": [{"atoms": "Si2–N5", "group": "NH(Si), which leaves", "length_ang": 1.731, "bond_order": 0.75, "charge": -1.18, "hydrogen_bonds_accepted": 1}, {"atoms": "Si2–N1", "group": "NH₂", "length_ang": 1.776, "bond_order": 0.66, "charge": -0.93, "hydrogen_bonds_accepted": 1, "angle_from_the_leaving_atom": 125}, {"atoms": "Si2–F3", "group": "F", "length_ang": 1.749, "bond_order": 0.44, "charge": -0.62, "hydrogen_bonds_accepted": 1, "angle_from_the_leaving_atom": 89}, {"atoms": "Si2–F4", "group": "F", "length_ang": 1.644, "bond_order": 0.59, "charge": -0.6, "hydrogen_bonds_accepted": 0, "angle_from_the_leaving_atom": 120}, {"atoms": "Si2–F7", "group": "F", "length_ang": 1.703, "bond_order": 0.5, "charge": -0.66, "hydrogen_bonds_accepted": 0, "angle_from_the_leaving_atom": 93}]}, {"point": "saddle 2", "what": "Between the two ends of its descents, H18 moves from F8 to O9 and H19 moves from O9 to N5.", "unstable_mode_per_cm": "1002i", "that_mode_mostly_changes": ["O9–H19", "N5–H19"], "free_energy_at_25_C_kJ_per_mol": {"ωB97M-V": 37.3, "PBE0-D3(BJ)": 29.3, "r²SCAN-D4": 17.6, "LC-ωPBE-D3(BJ)": 36.1, "CCSD(T)": 46.7, "ωB97M-V in C-PCM": 39.8}, "energy_without_thermal_terms_by_ωB97M-V_kJ_per_mol": -45.8, "centre": "Si2", "centre's_charge": 1.94, "centre's_neighbours": [{"atoms": "Si2–N5", "group": "NH₂(Si), which leaves", "length_ang": 1.813, "bond_order": 0.6, "charge": -1.06, "hydrogen_bonds_accepted": 0}, {"atoms": "Si2–N1", "group": "NH₂", "length_ang": 1.726, "bond_order": 0.79, "charge": -1.01, "hydrogen_bonds_accepted": 1, "angle_from_the_leaving_atom": 124}, {"atoms": "Si2–F3", "group": "F", "length_ang": 1.641, "bond_order": 0.6, "charge": -0.6, "hydrogen_bonds_accepted": 0, "angle_from_the_leaving_atom": 113}, {"atoms": "Si2–F4", "group": "F", "length_ang": 1.699, "bond_order": 0.51, "charge": -0.65, "hydrogen_bonds_accepted": 0, "angle_from_the_leaving_atom": 90}, {"atoms": "Si2–F7", "group": "F", "length_ang": 1.73, "bond_order": 0.46, "charge": -0.62, "hydrogen_bonds_accepted": 1, "angle_from_the_leaving_atom": 87}], "other_changing_bonds": [{"atoms": "N5–H19", "length_ang": 1.266, "bond_order": 0.45}, {"atoms": "F8–H18", "length_ang": 1.387, "bond_order": 0.23}, {"atoms": "O9–H18", "length_ang": 1.05, "bond_order": 0.62}, {"atoms": "O9–H19", "length_ang": 1.259, "bond_order": 0.39}]}, {"point": "intermediate 2", "what": "an adduct", "molecules": "Si₂H₇N₂F₃ + F⁻ + 3 H₂O", "free_energy_at_25_C_kJ_per_mol": {"ωB97M-V": 1.7, "PBE0-D3(BJ)": 5.2, "r²SCAN-D4": -5.5, "LC-ωPBE-D3(BJ)": 5.7, "CCSD(T)": 4.2, "ωB97M-V in C-PCM": 12.6}, "energy_without_thermal_terms_by_ωB97M-V_kJ_per_mol": -85.4, "centre": "Si2", "centre's_charge": 1.95, "centre's_neighbours": [{"atoms": "Si2–N5", "group": "NH₂(Si), which leaves", "length_ang": 1.969, "bond_order": 0.44, "charge": -0.96, "hydrogen_bonds_accepted": 0}, {"atoms": "Si2–N1", "group": "NH₂", "length_ang": 1.706, "bond_order": 0.83, "charge": -1.03, "hydrogen_bonds_accepted": 1, "angle_from_the_leaving_atom": 90}, {"atoms": "Si2–F3", "group": "F", "length_ang": 1.642, "bond_order": 0.58, "charge": -0.59, "hydrogen_bonds_accepted": 0, "angle_from_the_leaving_atom": 87}, {"atoms": "Si2–F4", "group": "F", "length_ang": 1.677, "bond_order": 0.54, "charge": -0.63, "hydrogen_bonds_accepted": 0, "angle_from_the_leaving_atom": 176}, {"atoms": "Si2–F7", "group": "F", "length_ang": 1.642, "bond_order": 0.57, "charge": -0.59, "hydrogen_bonds_accepted": 0, "angle_from_the_leaving_atom": 87}]}, {"point": "held point 1", "what": "No lower saddle was found for this part, in which Si2–N5 breaks. In its place this is the structure relaxed with Si2–N5 held apart, from which DFT falls to the bonded side when it's let go.", "force_left_on_that_bond_eV_per_ang": 0.12, "free_energy_at_25_C_kJ_per_mol": {"ωB97M-V": 26.0, "PBE0-D3(BJ)": 29.7, "r²SCAN-D4": 17.4, "LC-ωPBE-D3(BJ)": 36.5, "CCSD(T)": 28.0, "ωB97M-V in C-PCM": 30.0}, "energy_without_thermal_terms_by_ωB97M-V_kJ_per_mol": -42.7, "centre": "Si2", "centre's_charge": 2.06, "centre's_neighbours": [{"atoms": "Si2–N5", "group": "NH₂(Si), which leaves", "length_ang": 3.416, "bond_order": 0.03, "charge": -1.05, "hydrogen_bonds_accepted": 0}, {"atoms": "Si2–N1", "group": "NH₂", "length_ang": 1.665, "bond_order": 0.89, "charge": -1.07, "hydrogen_bonds_accepted": 1, "angle_from_the_leaving_atom": 74}, {"atoms": "Si2–F3", "group": "F", "length_ang": 1.596, "bond_order": 0.64, "charge": -0.57, "hydrogen_bonds_accepted": 0, "angle_from_the_leaving_atom": 74}, {"atoms": "Si2–F4", "group": "F", "length_ang": 1.595, "bond_order": 0.65, "charge": -0.57, "hydrogen_bonds_accepted": 0, "angle_from_the_leaving_atom": 72}, {"atoms": "Si2–F8", "group": "F", "length_ang": 1.598, "bond_order": 0.65, "charge": -0.58, "hydrogen_bonds_accepted": 0, "angle_from_the_leaving_atom": 176}]}, {"point": "the products' complex", "molecules": "SiH₄NOF₄⁻ + SiH₅N + 2 H₂O", "free_energy_at_25_C_kJ_per_mol": {"ωB97M-V": -85.2, "PBE0-D3(BJ)": -73.3, "r²SCAN-D4": -92.2, "LC-ωPBE-D3(BJ)": -74.7, "CCSD(T)": -82.3, "ωB97M-V in C-PCM": -83.3}, "energy_without_thermal_terms_by_ωB97M-V_kJ_per_mol": -175.9, "centre": "Si2", "centre's_charge": 1.96, "centre's_neighbours": [{"atoms": "Si2–N5", "group": "NH₂(Si), which leaves", "length_ang": 5.451, "bond_order": 0, "charge": -1.01, "hydrogen_bonds_accepted": 1}, {"atoms": "Si2–N1", "group": "NH₃", "length_ang": 1.964, "bond_order": 0.42, "charge": -0.77, "hydrogen_bonds_accepted": 0}, {"atoms": "Si2–F3", "group": "F", "length_ang": 1.71, "bond_order": 0.49, "charge": -0.66, "hydrogen_bonds_accepted": 0}, {"atoms": "Si2–F4", "group": "F", "length_ang": 1.714, "bond_order": 0.5, "charge": -0.61, "hydrogen_bonds_accepted": 1}, {"atoms": "Si2–F7", "group": "F", "length_ang": 1.697, "bond_order": 0.5, "charge": -0.66, "hydrogen_bonds_accepted": 0}, {"atoms": "Si2–F8", "group": "F", "length_ang": 1.709, "bond_order": 0.51, "charge": -0.66, "hydrogen_bonds_accepted": 0}, {"atoms": "Si2–O11", "group": "OH", "length_ang": 1.743, "bond_order": 0.57, "charge": -0.91, "hydrogen_bonds_accepted": 1}], "imaginary_modes_counted_as_real_per_cm": ["9i"]}], "barrier": {"at_25_C_kJ_per_mol": {"ωB97M-V": 40.3, "PBE0-D3(BJ)": 43.7, "r²SCAN-D4": 33.4, "LC-ωPBE-D3(BJ)": 48.3, "CCSD(T)": 48.8, "ωB97M-V in C-PCM": 42.2}, "range_over_the_methods_kJ_per_mol": 15.4, "that_range_as_percent_of_ωB97M-V's_barrier": 38, "by_ωB97M-V_it_runs": "from the separate reactants to saddle 1", "its_parts_by_ωB97M-V_kJ_per_mol": {"energy_in_a_vacuum": -72.6, "the_continuum": 39.7, "zero_point_energy": 10.0, "thermal_enthalpy": -5.8, "minus_T_times_entropy": 68.9}, "the_same_rise_by_the_structures'_B3LYP-D4_kJ_per_mol": 47.3}, "rates": [{"celsius": 25, "barrier_by_ωB97M-V_kJ_per_mol": 40.3, "log10_of_the_rate_per_second_with_1_mol_per_L_of_etchant": {"ωB97M-V": 5.7, "PBE0-D3(BJ)": 5.1, "r²SCAN-D4": 6.9, "LC-ωPBE-D3(BJ)": 4.3, "CCSD(T)": 4.2, "ωB97M-V in C-PCM": 5.4}, "log10_of_the_dilute_rate_constant_from_the_separate_reactants_by_ωB97M-V_L_per_mol_s": 5.7}, {"celsius": 80, "barrier_by_ωB97M-V_kJ_per_mol": 52.3, "log10_of_the_rate_per_second_with_1_mol_per_L_of_etchant": {"ωB97M-V": 5.1, "PBE0-D3(BJ)": 4.6, "r²SCAN-D4": 6.1, "LC-ωPBE-D3(BJ)": 3.9, "CCSD(T)": 3.9, "ωB97M-V in C-PCM": 4.8}}], "ways_into_side_wells": [{"from": "intermediate 2", "to": "an adduct", "point": "saddle 3", "what": "Between the two ends of its descents, Si2–F8 forms.", "unstable_mode_per_cm": "128i", "that_mode_mostly_changes": ["Si2–F8"], "free_energy_at_25_C_kJ_per_mol": {"ωB97M-V": 33.0, "PBE0-D3(BJ)": 43.2, "r²SCAN-D4": 27.1, "LC-ωPBE-D3(BJ)": 39.6, "CCSD(T)": 42.2, "ωB97M-V in C-PCM": 41.5}, "energy_without_thermal_terms_by_ωB97M-V_kJ_per_mol": -49.3, "centre": "Si2", "centre's_charge": 1.94, "centre's_neighbours": [{"atoms": "Si2–N5", "group": "NH₂(Si), which leaves", "length_ang": 1.911, "bond_order": 0.48, "charge": -0.95, "hydrogen_bonds_accepted": 0}, {"atoms": "Si2–N1", "group": "NH₂", "length_ang": 1.736, "bond_order": 0.74, "charge": -1.03, "hydrogen_bonds_accepted": 1, "angle_from_the_leaving_atom": 104}, {"atoms": "Si2–F3", "group": "F", "length_ang": 1.658, "bond_order": 0.58, "charge": -0.6, "hydrogen_bonds_accepted": 0, "angle_from_the_leaving_atom": 147}, {"atoms": "Si2–F4", "group": "F", "length_ang": 1.673, "bond_order": 0.54, "charge": -0.63, "hydrogen_bonds_accepted": 0, "angle_from_the_leaving_atom": 86}, {"atoms": "Si2–F7", "group": "F", "length_ang": 1.685, "bond_order": 0.52, "charge": -0.61, "hydrogen_bonds_accepted": 0, "angle_from_the_leaving_atom": 85}, {"atoms": "Si2–F8", "group": "F", "length_ang": 2.612, "bond_order": 0.11, "charge": -0.69, "hydrogen_bonds_accepted": 3, "angle_from_the_leaving_atom": 68}]}, {"from": "intermediate 2", "to": "an adduct", "point": "saddle 4", "what": "Between the two ends of its descents, Si2–O11 forms.", "unstable_mode_per_cm": "83i", "that_mode_mostly_changes": ["Si2–O11"], "free_energy_at_25_C_kJ_per_mol": {"ωB97M-V": 41.6, "PBE0-D3(BJ)": 49.0, "r²SCAN-D4": 34.4, "LC-ωPBE-D3(BJ)": 47.7, "CCSD(T)": 49.9, "ωB97M-V in C-PCM": 46.8}, "energy_without_thermal_terms_by_ωB97M-V_kJ_per_mol": -47.3, "centre": "Si2", "centre's_charge": 1.93, "centre's_neighbours": [{"atoms": "Si2–N5", "group": "NH₂(Si), which leaves", "length_ang": 1.903, "bond_order": 0.51, "charge": -0.95, "hydrogen_bonds_accepted": 0}, {"atoms": "Si2–N1", "group": "NH₂", "length_ang": 1.732, "bond_order": 0.74, "charge": -1.03, "hydrogen_bonds_accepted": 1, "angle_from_the_leaving_atom": 104}, {"atoms": "Si2–F3", "group": "F", "length_ang": 1.655, "bond_order": 0.59, "charge": -0.6, "hydrogen_bonds_accepted": 0, "angle_from_the_leaving_atom": 146}, {"atoms": "Si2–F4", "group": "F", "length_ang": 1.687, "bond_order": 0.52, "charge": -0.61, "hydrogen_bonds_accepted": 1, "angle_from_the_leaving_atom": 86}, {"atoms": "Si2–F8", "group": "F", "length_ang": 1.68, "bond_order": 0.52, "charge": -0.62, "hydrogen_bonds_accepted": 0, "angle_from_the_leaving_atom": 87}, {"atoms": "Si2–O11", "group": "OH₂", "length_ang": 2.879, "bond_order": 0.08, "charge": -0.82, "hydrogen_bonds_accepted": 0, "angle_from_the_leaving_atom": 75}]}], "net_reaction": {"about": "That bond's reaction with the neutral reagent, between separate molecules in the continuum with no explicit water, each at 1 mol/L but for water, which is pure. Against eight measured equilibria, ωB97M-V's net reactions are 28 kJ/mol (109%) too favourable for the four in which HF replaces a borate's OH, and 6 (47%) off on average for the rest. Against the NBS tables (Wagman et al., J. Phys. Chem. Ref. Data 11, Suppl. 2, 1982), ωB97M-V in SMD hydrates a lone HF 14 kJ/mol (43%) too weakly, and a water 4 kJ/mol (16%) too strongly, which by itself makes the side with HF too high.", "smiles": "F + N[Si](F)(F)N[SiH3] >> N[SiH3] + N[Si](F)(F)F", "free_energy_at_25_C_kJ_per_mol": {"ωB97M-V": -58.0, "PBE0-D3(BJ)": -54.3, "r²SCAN-D4": -63.6, "LC-ωPBE-D3(BJ)": -52.3, "CCSD(T)": -59.2, "ωB97M-V in C-PCM": -59.7}, "energy_without_thermal_terms_by_ωB97M-V_kJ_per_mol": -50.5}, "other_saddles_or_held_points": {"about": "These are the structures' own B3LYP-D4 energies, with no thermal terms, above the reactants' complex. None is on the paths above.", "list": [{"between": ["the products' complex", "an adduct"], "is_a_saddle": true, "energy_kJ_per_mol": -53.5, "changing_bonds_ang": ["Si–N 3.14"]}, {"between": ["an adduct", "an adduct"], "is_a_saddle": true, "energy_kJ_per_mol": -36.5, "changing_bonds_ang": ["N–H 1.42", "F–H 1.24", "O–H 1.13", "O–H 1.12"]}, {"between": ["an adduct", "an adduct"], "is_a_saddle": true, "energy_kJ_per_mol": -29.2, "changing_bonds_ang": ["Si–O 2.82"]}, {"between": ["an adduct", "an adduct"], "is_a_saddle": true, "energy_kJ_per_mol": -27.0, "changing_bonds_ang": ["F–H 1.30", "O–H 1.16", "O–H 1.08", "O–H 1.26"]}, {"between": ["an adduct", "an adduct"], "is_a_saddle": true, "energy_kJ_per_mol": -26.8, "changing_bonds_ang": ["N–H 1.26", "O–H 1.25"]}, {"between": ["an adduct", "an adduct"], "is_a_saddle": true, "energy_kJ_per_mol": -23.2, "changing_bonds_ang": ["Si–F 2.62"]}, {"between": ["an adduct", "an adduct"], "is_a_saddle": true, "energy_kJ_per_mol": -5.0, "changing_bonds_ang": ["N–H 1.27", "O–H 1.48", "O–H 1.26", "O–H 1.05"]}, {"between": ["an adduct", "an adduct"], "is_a_saddle": true, "energy_kJ_per_mol": -0.7, "changing_bonds_ang": ["N–H 1.25", "O–H 1.26"]}, {"between": ["intermediate 1", "an adduct"], "is_a_saddle": true, "energy_kJ_per_mol": 6.1, "changing_bonds_ang": ["Si–F 2.65", "F–H 1.65"]}, {"between": ["the products' complex", "an adduct"], "is_a_saddle": true, "energy_kJ_per_mol": 12.8, "changing_bonds_ang": ["Si–N 2.65", "F–H 1.24", "O–H 1.12"]}, {"between": ["intermediate 2", "an adduct"], "is_a_saddle": true, "energy_kJ_per_mol": 15.3, "changing_bonds_ang": ["Si–O 2.84"]}]}, "starts_in_the_search": 8984, "series": ["Si–NHSiH₃, with NH₂ or F on the centre, in which what changes is the number of F groups on the centre", "Si(NH₂)F₂–NHSiH₃ with each etchant"], "structures_ang": {"the separate cluster": ["N 0.248 1.161 1.427", "Si 1.192 0.328 0.321", "F 2.471 -0.463 0.915", "F 1.914 1.456 -0.581", "N 0.290 -0.795 -0.556", "Si -1.391 -0.720 -1.014", "H 0.493 2.091 1.761", "H -0.384 0.680 2.063", "H 0.787 -1.632 -0.867", "H -2.291 -1.127 0.095", "H -1.588 -1.644 -2.155", "H -1.741 0.665 -1.408"], "the reactants' complex": ["N 0.726 2.625 -0.377", "Si 1.570 1.246 0.126", "F 3.004 1.534 0.813", "F 2.014 0.501 -1.234", "N 0.690 0.294 1.193", "Si 1.216 -0.778 2.459", "F -2.149 -2.215 0.478", "F -2.186 0.031 0.918", "O 0.024 -2.486 -1.095", "O -1.810 1.471 -1.329", "O -0.764 -0.537 -2.988", "H 1.074 3.152 -1.178", "H 0.369 3.263 0.335", "H -0.333 0.298 1.054", "H 2.658 -1.062 2.271", "H 1.019 -0.182 3.806", "H 0.438 -2.037 2.394", "H -2.181 -1.138 0.696", "H -0.760 -2.456 -0.499", "H 0.014 -3.377 -1.476", "H -2.037 0.956 -0.520", "H -0.988 1.945 -1.073", "H -0.468 -1.224 -2.352", "H -1.140 0.175 -2.422"], "saddle 1": ["N 0.897 1.438 -0.996", "Si 1.854 0.661 0.190", "F 2.984 -0.038 -0.768", "F 2.799 1.647 1.054", "N 1.300 -0.688 1.052", "Si 1.644 -2.367 0.773", "F 0.235 1.740 1.597", "F -1.974 1.161 1.582", "O -2.931 1.672 -0.970", "O -2.124 -1.421 0.548", "O -1.120 -0.341 -1.862", "H 0.282 2.189 -0.688", "H 1.389 1.717 -1.846", "H 0.593 -0.501 1.761", "H 1.259 -2.799 -0.595", "H 3.088 -2.669 0.944", "H 0.865 -3.143 1.766", "H -0.877 1.449 1.589", "H -2.648 1.563 -0.039", "H -2.408 0.991 -1.440", "H -1.762 -1.196 -0.334", "H -2.100 -0.563 1.017", "H -0.901 -0.731 -2.722", "H -0.345 0.230 -1.613"], "intermediate 1": ["N -0.483 1.410 -0.978", "Si -0.076 1.469 0.749", "F 1.430 0.656 0.386", "F 0.805 2.783 1.198", "N -0.446 0.230 1.901", "Si 0.641 -0.973 2.526", "F -1.516 2.315 1.078", "F 0.503 3.288 -2.237", "O 1.890 -1.304 -1.451", "O -0.689 -1.976 -2.131", "O -2.199 -1.561 0.182", "H -0.132 0.582 -1.463", "H -1.487 1.471 -1.158", "H -1.264 0.418 2.481", "H 1.894 -0.408 3.090", "H 1.009 -1.977 1.500", "H -0.081 -1.670 3.622", "H 0.077 2.476 -1.678", "H 2.375 -0.899 -2.186", "H 1.793 -0.589 -0.787", "H 0.246 -1.722 -1.931", "H -0.973 -1.355 -2.818", "H -1.663 -1.693 -0.634", "H -1.653 -0.969 0.736"], "saddle 2": ["N 1.587 0.726 1.445", "Si 1.550 0.838 -0.277", "F 2.921 0.908 -1.176", "F 1.478 2.535 -0.207", "N 0.036 0.819 -1.273", "Si -0.088 -0.321 -2.648", "F 1.564 -0.886 -0.411", "F -2.516 -1.974 0.271", "O -2.003 0.405 0.156", "O -0.101 -2.701 0.974", "O -0.988 1.028 2.589", "H 1.904 -0.147 1.863", "H 1.956 1.525 1.957", "H -0.169 1.772 -1.592", "H -0.569 -1.626 -2.158", "H 1.214 -0.459 -3.335", "H -1.082 0.266 -3.576", "H -2.239 -0.618 0.192", "H -0.966 0.589 -0.534", "H -1.751 0.651 1.085", "H -1.023 -2.443 0.701", "H 0.478 -2.080 0.496", "H -0.071 0.884 2.230", "H -1.124 0.311 3.227"], "intermediate 2": ["N -0.734 -2.349 -0.636", "Si -1.366 -1.397 0.630", "F -2.882 -0.770 0.684", "F -1.844 -2.735 1.522", "N -0.833 0.245 -0.317", "Si -1.467 1.821 0.296", "F -0.436 -0.867 1.875", "F 1.909 0.513 -0.396", "O 1.681 2.230 -2.359", "O 1.743 1.172 2.140", "O 2.246 -2.107 -0.224", "H -0.938 -3.346 -0.660", "H -0.541 -1.985 -1.565", "H 0.215 0.290 -0.352", "H -0.526 2.878 -0.132", "H -1.554 1.759 1.766", "H -2.793 2.029 -0.319", "H -1.120 0.158 -1.300", "H 1.778 1.587 -1.607", "H 1.024 2.869 -2.046", "H 1.865 0.954 1.180", "H 1.064 0.542 2.426", "H 2.199 -1.121 -0.298", "H 1.308 -2.370 -0.306"], "held point 1": ["N 0.007 0.522 1.848", "Si 0.391 2.038 1.278", "F 1.661 2.122 0.316", "F -0.770 2.788 0.480", "N -0.375 0.163 -1.473", "Si 0.501 0.768 -2.816", "F 0.588 -1.801 0.426", "F 0.700 3.013 2.506", "O -1.809 -2.738 0.317", "O -2.823 -0.299 1.247", "O 3.005 -0.897 0.036", "H 0.075 0.362 2.853", "H 0.229 -0.338 1.310", "H -0.025 -0.630 -0.926", "H 1.946 0.752 -2.477", "H 0.068 2.161 -3.102", "H 0.343 0.008 -4.093", "H -1.392 0.194 -1.464", "H 2.871 0.035 -0.191", "H -1.895 -3.456 0.961", "H -1.968 0.111 1.489", "H -2.557 -1.189 0.921", "H 2.086 -1.251 0.179", "H -0.855 -2.439 0.378"], "the products' complex": ["N 1.724 -2.734 1.768", "Si 0.180 -1.642 1.237", "F 0.216 -2.403 -0.294", "F -1.230 -0.763 0.817", "N -1.301 2.333 -2.187", "Si -0.569 0.900 -2.856", "F 0.221 -0.959 2.789", "F -0.797 -2.917 1.820", "O 0.901 2.188 1.430", "O -1.800 1.913 0.590", "O 1.272 -0.402 0.681", "H 1.475 -3.453 2.454", "H 2.462 -2.160 2.186", "H 2.141 -3.217 0.968", "H -1.498 -0.231 -2.626", "H -0.279 0.977 -4.314", "H 0.708 0.670 -2.141", "H -0.718 3.173 -2.189", "H 1.368 -0.403 -0.280", "H 1.087 1.245 1.189", "H -1.645 0.952 0.698", "H -1.653 2.072 -0.378", "H -0.049 2.275 1.203", "H -2.217 2.584 -2.565"], "saddle 3": ["N -1.617 1.026 1.170", "Si -0.031 0.752 0.518", "F 1.106 1.473 1.487", "F 0.015 2.070 -0.511", "N -0.364 -0.301 -1.041", "Si -1.011 -1.978 -0.846", "F 0.284 -0.717 1.279", "F 2.174 0.172 -0.756", "O -3.522 0.369 -0.812", "O 3.521 2.292 -0.112", "O 3.011 -1.786 0.731", "H -4.099 -0.325 -0.463", "H -1.848 0.515 2.021", "H 2.241 -1.916 1.305", "H -1.982 -2.021 0.259", "H 0.143 -2.866 -0.608", "H -1.667 -2.320 -2.127", "H -0.932 0.244 -1.698", "H 3.017 2.627 0.645", "H -2.894 0.575 -0.069", "H 0.597 -0.332 -1.438", "H 3.014 1.475 -0.375", "H 2.724 -1.033 0.144", "H -1.879 2.004 1.296"], "saddle 4": ["N -0.826 2.275 0.206", "Si -1.166 0.577 0.239", "F -2.704 0.295 0.778", "F -0.601 0.273 1.800", "N 0.460 -0.216 -0.354", "Si 0.825 -0.242 -2.124", "F 0.812 -2.777 0.390", "F -1.712 0.415 -1.342", "O 0.877 -1.950 2.876", "O 1.942 2.649 -0.269", "O -1.695 -2.251 0.130", "H -0.889 2.761 1.101", "H -1.323 2.819 -0.499", "H -2.146 -2.354 0.980", "H 2.258 -0.604 -2.226", "H 0.601 1.093 -2.705", "H -0.006 -1.287 -2.748", "H 0.577 -1.211 -0.009", "H -0.781 -2.615 0.273", "H 1.211 0.294 0.130", "H 0.958 2.580 -0.144", "H 2.054 2.945 -1.184", "H 0.371 -1.131 2.739", "H 0.905 -2.338 1.962"]}, "run_times": ["search by a learned potential (OrbMol-v2) plus a model of solvation (24 atoms): 784 s on 32 vCPUs (AMD EPYC).", "convergence of saddles, with the descents to their ends, by B3LYP-D4 in C-PCM water, in PySCF, 16 runs (24 atoms): 196 to 2,723 s each on 8 vCPUs (AMD EPYC).", "relaxation of the lowest candidates by B3LYP-D4 in C-PCM water, in PySCF, 8 runs (24 atoms): 246 to 2,439 s each on 8 vCPUs (AMD EPYC, Intel Xeon).", "vibrations by B3LYP-D4 in C-PCM water, in PySCF, 9 runs (24 atoms): 527 to 1,449 s each on 16 vCPUs (AMD EPYC, Intel Xeon).", "def2-TZVPD single points in PySCF, in four functionals in SMD water, and in ωB97M-V also in C-PCM and a vacuum, 19 runs (2 to 24 atoms): 11 to 986 s each on 4 vCPUs (AMD EPYC, Intel Xeon).", "search by a learned potential (OrbMol-v2) plus a model of solvation, 3 runs (12 atoms): 94 to 333 s each on 16 vCPUs (AMD EPYC).", "relaxation of the lowest candidates by B3LYP-D4 in C-PCM water, in PySCF, 8 runs (2 to 12 atoms): 12 to 130 s each on 4 vCPUs (AMD EPYC, Intel Xeon).", "vibrations by B3LYP-D4 in C-PCM water, in PySCF, 7 runs (2 to 12 atoms): 7 to 238 s each on 4 vCPUs (AMD EPYC, Intel Xeon).", "search by a learned potential (OrbMol-v2) plus a model of solvation, 3 runs (2 to 7 atoms): 11 to 131 s each on 4 vCPUs (AMD EPYC)."]}